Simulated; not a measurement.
{"formula": "PdRh3Se8", "space_group": "C2/m", "property": "optical response and colour of a metal", "method": {"name": "r²SCAN+rVV10", "program": "dft", "known_error": "In our tests on 21 metals, its reflectance near 633 nm missed the measured one by 4 percentage points in the median, but by 19 to 28 in copper, TiN and AuAl₂, and in an earlier test by 38 in VN."}, "notes": ["The spectrum is that of independent particles, without local fields or spin–orbit coupling. The free electrons' damping isn't calculated, but taken as 0.1 eV. The transitions between bands are smeared by 0.1 eV, and their lifetimes, which would smooth peaks and dips, are left out.", "A reflectance is a flat surface's at normal incidence, and the colour is that of its mirror reflection in daylight. They and ε are means over polarisations. The film is free-standing and has that mean ε, and the sunlight is AM1.5G. The sphere is far smaller than the wavelength, and a value for a range is a mean over photon energy.", "Local fields would change ε most for light polarised perpendicular to its layers.", "The lowest plasmon is taken as the first energy at which ε₁ rises through zero with an ε₂ under 2, or under 5 if that zero is sharp. The strongest peak of energy loss can lie far higher. Over 8 eV ε₁ often grazes zero, so the plasmon can be many eV wide, and another zero could have counted. Its energy hasn't been tested against measurement."], "values": {"unscreened_plasma_energy_of_free_electrons_eV": 4.01, "least_unscreened_plasma_energy_over_polarisations_eV": 3.47, "polarisation_of_plasmon_and_onset": "in the direction in which the crystal conducts best", "lowest_plasmon_eV": 21.35, "interband_onset_eV": null, "reflectance_percent": {"450 nm": 52, "550 nm": 52, "633 nm": 52, "650 nm": 52}, "permittivity_at_633_nm": {"ε1": 1.4, "ε2": 19}, "interband_ε2": {"0.5 eV": 36, "0.75 eV": 36, "1 eV": 38, "1.25 eV": 24, "1.5 eV": 18, "2 eV": 18, "3 eV": 14, "5 eV": 5.5}, "colour_CIELAB": {"L*": 77, "a*": 0, "b*": 0, "C*": 0}, "sunlight_absorbed_by_an_opaque_piece_percent": 43, "daylight_through_a_10_nm_film_percent": 24, "width_of_hyperbolic_range_eV": 0.0, "absorption_of_a_small_sphere_in_water_um2_per_um3": {"400 to 700 nm": 15, "700 to 1350 nm": 5.9}, "mean_interband_ε2_from_800_to_2500_nm": 31}, "structure": {"cell": {"a": 10.019, "b": 7.361, "c": 8.057, "beta": 128.02}, "sites": [["Pd", "2a", 0, 0, 0], ["Rh", "2b", 0, 0.5, 0], ["Rh", "4f", 0.25, 0.25, 0.5], ["Se", "4i", 0.0402, 0, 0.3419], ["Se", "4i", 0.4607, 0, 0.6632], ["Se", "8j", 0.2124, 0.2532, 0.1666]], "relaxed_in": "r²SCAN+rVV10", "starting_structure": "a calculated one from the Alexandria database"}, "ground_state": {"method": "r²SCAN+rVV10", "program": "dft", "energy_above_hull_meV_per_atom": 48, "magnetic_order": "none"}, "notes_on_the_results": {"notes": ["The free electrons' plasma energy is 4.01 eV (4.3 nearly perpendicular to the ab plane, 4.2 along b and 3.5 at 5° from a). The plasmon is given for light polarised in the direction in which the crystal conducts best. That polarisation's ε₁ first rises through zero at 2.10 eV, but with an ε₂ of 18 that is too damped to count as a plasmon. The lowest zero that is sharp, or has little loss, is the plasmon at 21.35 eV.", "For light polarised in the direction in which the crystal conducts best, the ε₂ of the transitions between bands is already over 1 at 0.3 eV, the lowest energy that is looked at, so no onset is given. A clear window, in which it stays under 1 just above the plasmon, is looked for only where the plasmon lies under 5 eV.", "At 633 nm, by axis, ε is −1.6 + 18i nearly perpendicular to the ab plane, −1.2 + 20i along b and 7.0 + 18i at 6° from a. Depending on the polarisation, the reflectance runs from 48 to 55%, a contrast of 7 points.", "The absorption of a small sphere of it in water has no strong, clear peak between 0.5 and 5 eV, but rises to 104 μm² per μm³ by 5 eV. The sphere's plasmon needs ε₁ near −3.5 and a small ε₂.", "From 0.78 eV to 2.45 eV, ε₁ is negative for one polarisation and positive for another, and that is the widest of several such stretches. But to count as hyperbolic it has to be larger in size than ε₂ in both, and no such range is 0.05 eV wide. Within that stretch it comes nearest at 1.49 eV, where ε is −7.4 + 21i nearly perpendicular to the ab plane and 5.2 + 15i at 3° from a."]}, "run_times": {"this_property": ["r²SCAN+rVV10 single point with independent-particle optics (12 atoms, 294 k-points, 188 bands, k·p interpolation between the k-points): 95 s on 16 vCPUs (AMD EPYC)."]}}